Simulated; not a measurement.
{"formula": "ScTi6Sn4", "space_group": "R-3m", "property": "orbital make-up of the electronic states", "method": {"name": "r²SCAN, with Löwdin's projections of the states", "program": "our DFT code", "known_error": "In our tests on 61 crystals, our DFT code and VASP agreed within 0.05 eV on a centre and 1 point on a share nine times in ten, but another choice of orbitals often changes a share by 10 to 60% of itself, and typically moves a centre by 0.1 eV, or by 0.3 for an early metal's d and 0.7 for a metal's p."}, "notes": ["Our DFT code projects the states on free atoms' orbitals, made orthogonal by Löwdin's method, and our own script averages over energy, so counts and shares are approximate.", "A shell's centre is the mean energy of the middle 80% of its filled states, over all its element's atoms, and its marks are the means around their 10% and 90% points. Its count includes its share of the bonds, so a formally empty shell has one too.", "Energies are from the Fermi level, and states are counted down to −17 eV. A shell may have gaps between its marks, so its centre is a mean and needn't be a level. Weight in a distant band can pull a mark far out, and the centre too.", "Densities of states are of both spins, and are converged to about 5%, except beside narrow peaks and in dips. Those at the Fermi level are averaged over about 0.1 eV, so beside a steep edge they take in its tail.", "The rest of the states lies in shells that aren't named, such as most elements' outer s, or in no orbital, as between the atoms. Most metals' empty p shells aren't projected on, so their neighbours' counts and shares take in part of that weight.", "The d shell of Sc is wide enough to take in part of the neighbours' states, so its weight in the filled states and at the Fermi level can be too high.", "These states are calculated without spin–orbit coupling, which would split Sn 5p.", "The remaining notes are on the crystal's structure and ground state.", "r²SCAN can give a metal moments that are too large, or that the real one lacks, and can choose the wrong order."], "caution": "The crystal's structure or ground state is in some doubt; see the notes after the results.", "structure": {"cell": {"a": 5.772, "c": 22.576}, "sites": [["Sc", "3a", 0, 0, 0], ["Ti", "18h", 0.1618, 0.8382, 0.4384], ["Sn", "6c", 0, 0, 0.1257], ["Sn", "6c", 0, 0, 0.3321]], "relaxed_in": "r²SCAN", "starting_structure": "a calculated one from the Open Quantum Materials Database"}, "values": {"filled_shells": {"Sc 3d": {"electrons_per_atom": 1.9, "centre_eV": -1.55, "lower_mark_eV": -5.3, "upper_mark_eV": -0.3}, "Ti 3d": {"electrons_per_atom": 2.9, "centre_eV": -1.53, "lower_mark_eV": -3.8, "upper_mark_eV": -0.3}, "Sn 5s": {"electrons_per_atom": 1.4, "centre_eV": -7.98, "lower_mark_eV": -9.3, "upper_mark_eV": -4.8}, "Sn 5p": {"electrons_per_atom": 3.2, "centre_eV": -2.85, "lower_mark_eV": -5.1, "upper_mark_eV": -1.2}}, "states_at_the_fermi_level_per_eV_per_atom": 0.7, "mean_states_per_eV_per_atom_in_ranges_from_the_fermi_level": {"−1.5 to 0 eV": 0.82, "−0.3 to 0 eV": 0.69, "0 to 0.3 eV": 0.75, "0 to 1.5 eV": 0.93}, "shares_at_the_fermi_level_percent": {"Ti 3d": 77, "Sc 3d": 10, "Sn 5p": 7, "the rest": 6}, "states_at_the_fermi_level_per_eV_per_atom_of_its_element": {"Sc 3d": 0.77, "Ti 3d": 0.99, "Sn 5s": 0.009, "Sn 5p": 0.13}}, "ground_state": {"method": "r²SCAN", "program": "our DFT code", "energy_above_hull_meV_per_atom": 0, "magnetic_order": "ferromagnetic", "kind_of_order_is_decided_in_this_method": false}, "notes_on_the_results": {"notes": ["Within 1.5 eV of the Fermi level the density of states, per eV and atom and averaged over about 0.1 eV, is highest (1.38) at +1.40 eV. Within 1.5 eV of the Fermi level it is lowest (0.67) at +0.30 eV.", "The remaining notes are on the crystal's structure and ground state.", "The magnetic order is undecided, since the lowest states are too close to rank with confidence."]}, "run_times": {"this_property": ["Our DFT code, r²SCAN single point with density of states (11 atoms, 7×7×7 k-mesh, 14×14×14 k-mesh for the density of states, spin-polarised): 72 s on 16 vCPUs (AMD EPYC)."]}}